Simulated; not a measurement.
{"formula": "Tl2PbPuS4", "space_group": "P2/m", "property": "refractive index and optical absorption", "method": {"name": "r²SCAN+rVV10 by independent particles, moved to HSE06's gap, without excitons, local fields, phonons or spin–orbit coupling", "program": "dft"}, "notes": ["The remaining notes are on the crystal's structure and ground state.", "A partly filled 5f shell has several states in r²SCAN, and a calculation can end in one that is up to 0.1 eV per atom above the lowest, with another gap and another ranking of the magnetic orders.", "r²SCAN puts the filled 5f levels of plutonium too high and the empty ones too low, so the real gap may be much wider than r²SCAN's.", "r²SCAN+rVV10 can choose the wrong magnetic order, or give one to a crystal that really has none."], "caution": "Some of these results are doubtful; see the notes after them.", "structure": {"cell": {"a": 7.191, "b": 4.124, "c": 7.658, "beta": 107.93}, "sites": [["Tl", "1a", 0, 0, 0], ["Tl", "1e", 0.5, 0.5, 0], ["Pb", "1f", 0, 0.5, 0.5], ["Pu", "1g", 0.5, 0, 0.5], ["S", "2m", 0.2651, 0, 0.7094], ["S", "2n", 0.2849, 0.5, 0.2969]], "relaxed_in": "r²SCAN+rVV10", "starting_structure": "a calculated one from the Alexandria database"}, "values": {"refractive_index_at_589_nm": null, "onset_of_direct_absorption_at_1_per_μm_eV": null}, "ground_state": {"method": "r²SCAN+rVV10", "program": "dft", "energy_above_hull_meV_per_atom": 18, "magnetic_order": "antiferromagnetic"}, "notes_on_the_results": {"notes": ["The unshifted direct gap is under 0.15 eV. The dipoles grow as one over that gap, and a shift doesn't shrink them, so the absorption near the edge can be far too high. So none of the figures in these notes is given as a value.", "Optical spectrum by independent particles, in the DFT code with r²SCAN+rVV10, without excitons, local fields, phonons or spin–orbit coupling. Every transition is moved up by 0.41 eV, which makes the least direct gap 0.55 eV, as in HSE06. That is also its band gap, to within 0.02 eV.", "The transition across r²SCAN+rVV10's least direct gap is forbidden or nearly so: its Kane energy 2|p|²/m is under 0.01 eV. The first one at that point whose mean Kane energy is 1 eV or more lies 2.44 eV higher.", "Averaged over polarisations, absorption reaches 1 per μm (10⁴ cm⁻¹) at 0.74 eV, which is 0.20 eV above the band gap of 0.53 eV, and 10 per μm at 2.27 eV. At 589 nm (2.10 eV) it is 6.6 per μm.", "Some polarisation reaches 1 per μm at 0.69 eV, and at 0.99 eV all of them do, a spread of 0.30 eV. The first polarisation lies at 41° from c and the last at 26° from a, 87° apart. In between, the strongest absorption falls back to 1.9 per μm, at 0.93 eV.", "Up to 8 eV, the mean ε₂, smoothed by 0.1 eV, has peaks of 2.9 at 1.4 eV and 16 at 4.6 eV.", "With the ions held, the mean permittivity is 9.66 in the static limit, for a long-wave index of 3.11 and a birefringence of 0.096. At 589 nm the mean refractive index is 3.33 (3.28 along b, 3.33 at 47° from a and 3.40 at 29° from c), with a birefringence of 0.118. That photon's energy lies above the direct gap, so the index there is the real part of a complex one, and can change fast with the wavelength. The mean index rises by 0.0372 from 656 to 486 nm, for an Abbe number of 63.0, which doesn't count, since the crystal absorbs at or near those wavelengths.", "Sunlight (AM1.5G) offers 65.6 mA/cm² above the band gap of 0.53 eV, of which a film 500 nm thick on a mirror, with no reflection at its front, absorbs 56.1. With only the radiative loss of a perfect absorber with that gap, the film's efficiency would be 13.8%.", "The shift exceeds the gap that it corrects, so the strength of the absorption near the edge is uncertain. In a magnet one shift for all transitions is crude, and those within an ion's own shell, which colour many such crystals, are missing. With Tl, Pb and Pu, spin–orbit coupling could lower the edge by anything from almost nothing to about 1.2 eV, and no value from this spectrum is corrected for that. If p, d or f levels of Tl, Pb and Pu form a band edge, spin–orbit coupling mixes them, which can brighten a weak or forbidden transition, though not one that parity forbids, and can shrink the spread between polarisations. r²SCAN+rVV10 misplaces the f levels of Pu, so the transitions from or to them are unreliable.", "The remaining notes are on the crystal's structure and ground state.", "The ground state's moments on plutonium are the spins alone, without the orbital moments that spin–orbit coupling brings. The real moments on plutonium, and their order, may be quite different, or they may vanish."], "on_the_method": {"known_error": "Our tests don't cover a spectrum that fails its checks."}}, "run_times": {"this_property": ["HSE06 single point with band energies, 3 runs (16 atoms, 24 k-points, bands at 5 k-points, spin-polarised): 13 to 20 min each on 16 vCPUs, summing to 51 min.", "PBEsol+U single point, 3 runs (16 atoms, 6 k-points, spin-polarised): 25 to 64 s each on 4 vCPUs (Intel Xeon), summing to 2.1 min.", "PBEsol+U search for the lowest filling of the orbitals (16 atoms, 6 k-points, spin-polarised, light settings): 1.7 min on 4 vCPUs (Intel Xeon).", "r²SCAN+rVV10 single point with independent-particle optics, 2 runs (16 atoms, 224 k-points, spin-polarised): 2.8 min (1 k-point for the optics, 45 empty bands) and 35 min (102 empty bands, k·p interpolation between the k-points) on 16 vCPUs (Intel Xeon).", "Together these used 24 vCPU-hours."]}}